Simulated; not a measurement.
{"material": "amorphous SiO₂/largely crystalline HfO₂ with an oxide layer of 75% Al and 25% W", "family": "dipole layers between amorphous silica and largely crystalline hafnia", "design": {"dopant": "W", "codopant": "Al", "share": 75}, "added_cations_1e14_per_cm2": {"Al": 5.44, "W": 1.81}, "method": "Learned potentials made this structure. NEP89 quenched the two films, and PET-MAD relaxed them, and then, with every mass set to 25 u, melted the middle of the stack at 5000 K, held it at 3200 K for 4.5 ps, cooled it to 1400 K in 9 ps and then to 100 K, and relaxed it. r²SCAN at 500 eV (PAW, Γ point, dipole correction) then relaxed it for up to 12 steps, towards 0.12 eV/Å. Atoms tagged 0 stayed where the potentials put them, and those tagged 2 moved as one body. The undoped stacks' and crystalline oxides' values were calculated beforehand in the DFT code, with the same PAW files. A threshold shift is the vacuum step of a blank, which is the same stack with a layer of HfO₂, less this stack's.", "check_against_measurements": "This method missed its check: for six elements, differences between mean shifts were 0.32 V off, where 0.25 was allowed and predicting no change gives 0.44. That supports a large change's direction, and not its size. The other quantities are unchecked. Measured with Al alone, in other stacks: +40 mV for each 10¹⁴/cm² (Suarez-Segovia et al., IEEE Electron Device Letters), and +0.12 V for 0.56 nm of its oxide (Zheng et al., IEEE Transactions on Electron Devices, 2022). No measured shift was compared for W.", "limits": "There is no silicon channel, gate metal or fixed charge, and the layer was put at the interface by hand. The potentials have no explicit long-range electrostatics. PET-MAD's energies favour large dipoles more than r²SCAN's do, so it probably exaggerates differences between layers. The slab's free faces can set its gap. The melt's height is fixed by an assumed volume for each oxide, which the added thickness mostly repeats.", "note": "This is one small glass. Its step scatters from glass to glass by 0.6 to 1.2 V, depending on the layer, so only the mean of many is a prediction. A state's shares are as the DFT code divides it among the atoms, and another division would give other shares.", "zero_of_the_shifts": "The blank only adds HfO₂ to HfO₂, which should shift nothing, yet its vacuum step lies 0.26 ± 0.05 V from that of the stack with no layer, for an unknown cause. So the zero of these shifts is unsure by about that much, and those from the blank were mostly more negative than the measured ones.", "threshold_shift_of_all_cells_V": {"mean": 0.065, "standard_error": 0.077, "cells": 125, "mean_from_the_stack_with_no_layer": 0.329}, "r2SCAN": {"vacuum_step_hafnia_less_silica_eV": -1.957, "slab_gap_eV": 2.654, "highest_filled_state_shares": {"Si": 0.02, "O": 0.95, "Hf": 0.0, "Al": 0.03, "W": 0.0}, "lowest_empty_state_shares": {"Si": 0.01, "O": 0.37, "Hf": 0.03, "Al": 0.01, "W": 0.58}, "threshold_shift_V": 0.71, "largest_force_left_eV_per_angstrom": 0.075, "dopants": {"Al": {"effective_coordination_number": 4.05, "oxygen_bond_angstrom": 1.793, "share_of_its_oxygens_on_Si": 0.5, "share_of_its_oxygens_on_Hf": 0.6}, "W": {"effective_coordination_number": 5.11, "oxygen_bond_angstrom": 1.892, "share_of_its_oxygens_on_Si": 0.09, "share_of_its_oxygens_on_Hf": 0.91}}, "Si_O_Si_bridges": 42, "oxygens_on_one_Si": 12, "O_O_bonds": 0}, "structure_from_the_learned_potentials": {"cell_angstrom": [10.5, 10.5, 29.0], "elements": "Si O O O O O O Si O Si O O Si O Si Si O O O O O O O Si O Si Si Si O Si O O Si O Si O O O Si Si O O O O O O Si Si O O O O O O Si Si O O O O O Si Si O O O O Si O Si O Si Hf O O Hf O O Hf Hf Hf O O Hf O O Hf O O O O O O Hf Hf O O Hf O O O O O O O O Hf O O Hf O O Hf Hf O O Hf O O O O O O Hf O Hf O O O Hf O O O Hf Hf Hf Hf O O O O O Hf Hf O Al O Al O O O O W O O O Al O O W O Al O O O Al Al", "tags": "11101010101011101001100101010110001111101001011000011100110100110100000121111222111222112121221211121112111222122122121122212111121221212121222211111111111111111111111", "positions_angstrom": [[9.337, 4.217, 11.917], [2.503, 10.498, 11.174], [7.288, 7.436, 15.081], [4.388, 4.452, 6.238], [1.812, 8.058, 12.103], [7.135, 4.186, 6.171], [2.971, 4.039, 14.239], [8.097, 5.47, 6.547], [8.432, 3.008, 11.238], [2.338, 1.19, 5.983], [6.499, 1.549, 9.946], [5.652, 2.505, 7.616], [5.846, 6.335, 9.187], [7.273, 6.659, 9.843], [7.298, 8.29, 13.651], [0.326, 8.301, 8.608], [8.184, 0.319, 11.424], [5.387, 7.601, 8.216], [7.51, 8.94, 7.149], [4.616, 8.133, 15.193], [4.714, 5.418, 15.449], [2.685, 3.723, 7.951], [7.8, 0.941, 7.74], [2.473, 1.599, 10.93], [9.202, 10.196, 5.594], [7.427, 1.749, 11.271], [0.176, 9.542, 5.925], [1.38, 7.406, 13.495], [9.549, 5.746, 5.846], [3.714, 5.441, 14.102], [8.702, 8.933, 13.256], [5.148, 8.707, 5.954], [6.307, 1.23, 8.388], [0.181, 9.492, 7.54], [1.458, 9.28, 11.139], [4.735, 5.581, 12.874], [9.508, 7.713, 9.415], [4.897, 6.454, 10.499], [8.785, 6.216, 9.494], [5.132, 10.328, 6.21], [9.421, 5.327, 10.684], [1.743, 5.409, 6.01], [5.978, 4.854, 8.452], [0.321, 3.7, 12.344], [0.517, 6.892, 7.818], [3.538, 1.97, 9.726], [5.226, 6.87, 12.022], [0.481, 6.482, 6.244], [0.49, 7.967, 5.458], [2.345, 2.781, 5.525], [3.814, 0.568, 5.665], [6.493, 1.895, 12.589], [1.471, 8.718, 9.628], [2.64, 2.212, 12.415], [2.765, 4.144, 6.38], [6.256, 7.944, 6.886], [8.669, 4.742, 13.307], [3.604, 10.252, 13.892], [8.501, 5.274, 8.122], [7.582, 2.05, 17.911], [6.557, 0.323, 5.548], [7.849, 10.387, 6.478], [4.585, 9.02, 13.852], [0.036, 9.854, 11.596], [1.267, 0.123, 5.353], [1.22, 2.175, 9.961], [5.297, 0.058, 7.836], [2.272, 2.344, 8.696], [1.971, 1.234, 7.566], [5.749, 4.013, 7.062], [7.004, 6.656, 6.267], [9.268, 10.271, 12.477], [9.861, 2.24, 23.212], [4.175, 1.521, 19.446], [9.612, 2.326, 16.264], [10.085, 5.532, 19.774], [6.86, 0.469, 19.959], [3.463, 3.989, 23.638], [2.021, 7.488, 22.116], [4.612, 5.737, 23.204], [4.378, 3.458, 16.302], [1.646, 9.685, 17.775], [1.872, 7.485, 19.866], [9.859, 5.74, 23.22], [5.861, 5.738, 21.62], [5.903, 0.487, 23.586], [0.238, 1.889, 19.593], [4.344, 6.181, 19.055], [8.712, 7.491, 23.647], [9.582, 0.898, 13.57], [8.715, 0.496, 23.646], [1.812, 0.41, 19.989], [8.712, 3.988, 23.642], [4.61, 9.235, 23.21], [0.415, 8.935, 19.535], [0.611, 9.233, 21.635], [8.656, 4.922, 16.202], [6.311, 1.397, 14.438], [1.999, 7.337, 16.97], [0.654, 3.991, 23.585], [6.769, 7.502, 20.018], [4.437, 2.035, 14.753], [5.362, 3.707, 18.028], [3.139, 9.236, 21.822], [0.412, 5.629, 17.955], [10.02, 7.087, 15.751], [2.492, 5.881, 18.669], [8.39, 2.241, 21.823], [0.655, 0.49, 23.585], [7.276, 7.49, 22.113], [9.717, 0.259, 19.166], [3.463, 7.488, 23.637], [9.862, 9.239, 23.222], [6.22, 5.701, 19.269], [8.39, 9.242, 21.836], [3.135, 5.738, 21.821], [8.499, 0.2, 17.35], [0.618, 2.239, 21.629], [6.395, 6.567, 17.334], [10.204, 10.228, 16.13], [0.609, 5.743, 21.633], [3.142, 2.237, 21.828], [5.904, 3.995, 23.585], [6.115, 2.322, 19.364], [3.464, 0.486, 23.641], [6.035, 9.239, 19.408], [3.639, 1.451, 16.968], [1.73, 4.441, 19.918], [1.424, 2.013, 18.023], [7.277, 0.491, 22.118], [9.758, 7.467, 20.117], [8.388, 5.741, 21.832], [5.903, 7.484, 23.581], [8.445, 6.798, 17.089], [7.274, 3.991, 22.113], [0.641, 3.774, 17.068], [4.61, 2.238, 23.217], [6.185, 9.57, 13.765], [5.864, 2.244, 21.634], [7.294, 9.214, 17.868], [0.653, 7.49, 23.594], [5.864, 9.234, 21.628], [2.025, 3.988, 22.112], [2.026, 0.487, 22.114], [9.869, 3.505, 18.895], [8.035, 3.211, 16.516], [0.109, 6.496, 13.398], [5.672, 6.916, 15.793], [4.389, 8.18, 12.482], [2.649, 6.616, 14.104], [4.232, 9.62, 18.544], [1.215, 8.662, 14.614], [0.737, 8.438, 16.387], [6.738, 7.267, 12.516], [6.539, 3.066, 15.585], [6.99, 3.958, 20.066], [9.711, 5.462, 14.545], [2.654, 4.307, 17.132], [1.454, 1.833, 14.664], [3.05, 0.549, 18.385], [8.309, 5.754, 18.76], [1.342, 3.459, 13.714], [0.493, 4.317, 15.1], [9.849, 8.359, 17.766], [7.572, 0.498, 15.651], [3.028, 1.361, 13.931], [10.35, 1.155, 15.085]]}, "structure_after_r2SCAN": {"cell_angstrom": [10.5, 10.5, 29.0], "elements": "Si O O O O O O Si O Si O O Si O Si Si O O O O O O O Si O Si Si Si O Si O O Si O Si O O O Si Si O O O O O O Si Si O O O O O O Si Si O O O O O Si Si O O O O Si O Si O Si Hf O O Hf O O Hf Hf Hf O O Hf O O Hf O O O O O O Hf Hf O O Hf O O O O O O O O Hf O O Hf O O Hf Hf O O Hf O O O O O O Hf O Hf O O O Hf O O O Hf Hf Hf Hf O O O O O Hf Hf O Al O Al O O O O W O O O Al O O W O Al O O O Al Al", "tags": "11101010101011101001100101010110001111101001011000011100110100110100000121111222111222112121221211121112111222122122121122212111121221212121222211111111111111111111111", "positions_angstrom": [[9.219, 4.186, 11.855], [2.289, 10.515, 11.227], [6.995, 7.446, 15.063], [4.388, 4.452, 6.238], [1.616, 7.996, 12.078], [7.135, 4.186, 6.171], [2.792, 3.938, 14.28], [8.097, 5.47, 6.547], [8.382, 2.961, 11.137], [2.338, 1.19, 5.983], [6.397, 1.572, 9.934], [5.652, 2.505, 7.616], [5.824, 6.328, 9.176], [7.241, 6.678, 9.839], [7.012, 8.291, 13.627], [0.326, 8.301, 8.608], [8.014, 0.28, 11.359], [5.387, 7.601, 8.216], [7.51, 8.94, 7.149], [4.31, 8.047, 15.101], [4.458, 5.372, 15.406], [2.685, 3.723, 7.951], [7.8, 0.941, 7.74], [2.303, 1.608, 10.933], [9.202, 10.196, 5.594], [7.337, 1.751, 11.232], [0.176, 9.542, 5.925], [1.111, 7.324, 13.429], [9.549, 5.746, 5.846], [3.475, 5.375, 14.068], [8.414, 8.948, 13.252], [5.148, 8.707, 5.954], [6.307, 1.23, 8.388], [0.181, 9.492, 7.54], [1.295, 9.257, 11.154], [4.47, 5.518, 12.82], [9.498, 7.714, 9.407], [4.82, 6.371, 10.447], [8.751, 6.23, 9.48], [5.132, 10.328, 6.21], [9.352, 5.317, 10.664], [1.743, 5.409, 6.01], [5.978, 4.854, 8.452], [0.199, 3.699, 12.301], [0.517, 6.892, 7.818], [3.459, 1.945, 9.802], [5.012, 6.798, 11.979], [0.481, 6.482, 6.244], [0.49, 7.967, 5.458], [2.345, 2.781, 5.525], [3.814, 0.568, 5.665], [6.404, 1.95, 12.54], [1.445, 8.734, 9.64], [2.4, 2.192, 12.444], [2.765, 4.144, 6.38], [6.256, 7.944, 6.886], [8.463, 4.641, 13.225], [3.193, 10.084, 13.826], [8.501, 5.274, 8.122], [7.236, 1.958, 17.82], [6.557, 0.323, 5.548], [7.849, 10.387, 6.478], [4.276, 8.944, 13.771], [-0.161, 9.762, 11.597], [1.267, 0.123, 5.353], [1.135, 2.207, 9.902], [5.297, 0.058, 7.836], [2.272, 2.344, 8.696], [1.971, 1.234, 7.566], [5.749, 4.013, 7.062], [7.004, 6.656, 6.267], [9.059, 10.225, 12.439], [9.442, 2.18, 23.124], [3.77, 1.498, 19.354], [9.31, 2.276, 16.191], [9.719, 5.482, 19.677], [6.453, 0.4, 19.883], [3.044, 3.929, 23.551], [1.602, 7.428, 22.029], [4.193, 5.677, 23.117], [4.048, 3.361, 16.177], [1.291, 9.631, 17.69], [1.478, 7.405, 19.79], [9.44, 5.68, 23.133], [5.442, 5.678, 21.532], [5.484, 0.427, 23.498], [-0.138, 1.85, 19.498], [4.0, 6.177, 18.926], [8.292, 7.431, 23.559], [9.374, 0.887, 13.494], [8.296, 0.436, 23.559], [1.433, 0.356, 19.906], [8.293, 3.928, 23.554], [4.191, 9.175, 23.123], [0.037, 8.874, 19.448], [0.192, 9.173, 21.547], [8.389, 4.842, 16.123], [6.094, 1.382, 14.342], [1.657, 7.274, 16.898], [0.235, 3.931, 23.497], [6.391, 7.443, 19.933], [4.19, 1.845, 14.68], [4.999, 3.626, 17.928], [2.72, 9.176, 21.735], [0.072, 5.581, 17.877], [9.708, 7.006, 15.663], [2.151, 5.811, 18.586], [7.971, 2.181, 21.735], [0.236, 0.43, 23.497], [6.857, 7.43, 22.026], [9.357, 0.21, 19.072], [3.044, 7.428, 23.55], [9.443, 9.179, 23.134], [5.861, 5.637, 19.169], [7.97, 9.182, 21.748], [2.716, 5.678, 21.734], [8.174, 0.11, 17.262], [0.199, 2.179, 21.542], [6.085, 6.509, 17.262], [9.901, 10.164, 16.036], [0.19, 5.682, 21.546], [2.723, 2.177, 21.741], [5.485, 3.934, 23.498], [5.741, 2.26, 19.258], [3.045, 0.426, 23.554], [5.656, 9.172, 19.305], [3.257, 1.401, 16.869], [1.351, 4.37, 19.839], [1.056, 1.962, 17.941], [6.858, 0.431, 22.031], [9.368, 7.421, 20.014], [7.969, 5.681, 21.744], [5.484, 7.424, 23.493], [8.128, 6.733, 17.002], [6.855, 3.931, 22.026], [0.321, 3.735, 16.984], [4.191, 2.178, 23.13], [5.86, 9.547, 13.706], [5.445, 2.184, 21.547], [6.905, 9.179, 17.767], [0.234, 7.43, 23.507], [5.445, 9.174, 21.54], [1.606, 3.928, 22.025], [1.607, 0.427, 22.026], [9.488, 3.454, 18.805], [7.732, 3.151, 16.467], [-0.19, 6.462, 13.312], [5.382, 6.875, 15.733], [4.143, 8.103, 12.392], [2.336, 6.476, 14.041], [3.87, 9.588, 18.439], [0.929, 8.567, 14.55], [0.404, 8.372, 16.3], [6.496, 7.224, 12.519], [6.238, 3.023, 15.522], [6.599, 3.886, 19.98], [9.464, 5.393, 14.467], [2.333, 4.25, 17.074], [1.202, 1.763, 14.658], [2.671, 0.506, 18.295], [7.95, 5.693, 18.676], [1.167, 3.374, 13.673], [0.263, 4.26, 15.019], [9.478, 8.322, 17.661], [7.326, 0.45, 15.535], [2.738, 1.217, 13.907], [10.074, 1.113, 15.039]]}, "run_times": ["melt and quench of 2 cells with the learned potential PET-MAD, 64 runs (167 atoms): 2,477 to 5,431 s each on 4 vCPUs (AMD EPYC, Intel Xeon).", "r²SCAN relaxation, 128 runs (167 atoms): 90 to 1,024 s each on 16 vCPUs (AMD EPYC, Intel Xeon).", "HSE06 single point, 4 runs (167 atoms): 403 to 511 s each on 16 vCPUs (AMD EPYC)."]}